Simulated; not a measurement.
{"formula": "V5Pd4Pt", "space_group": "P4/mmm", "property": "relaxed structure and formation energy", "method": {"name": "r²SCAN", "program": "dft", "known_error": "On magnetic metals in our tests, it missed measured formation enthalpies by 0.08 eV per atom and volumes by 2% on average. Its competing phases and elements may have used any of our builds. Put on one zero, their energies agreed within 0.13 meV per atom in nine of ten, but about one magnetic run in fifty ended in another state."}, "notes": ["A learned potential took the relaxation's first steps, and DFT finished it. No distortion of lower symmetry was looked for, except any that an order of spins or orbitals brings, so the crystal may be unstable against one.", "The values with spin–orbit coupling rest on a further run, with no atom moved and the spins started along c. All the others leave it out.", "The hull is built from a list of measured and predicted phases of these elements, in the same method. Most of those were relaxed by a learned potential and then loosely by DFT, which in a few left the potential's cell as it was.", "In our tests the cohesive energies of 22 transition metals missed by 0.4 eV per atom on average, and a compound carries its elements' errors in proportion.", "The states at the Fermi level are averaged over about 0.1 eV.", "A label such as V1 counts that element's sites, in the structure's order.", "The formation energy is relative to bcc V, fcc Pd (ferromagnetic in r²SCAN, unlike the real metal; the moments lower that metal by about 10 meV per Pd atom) and fcc Pt.", "Our list of phases has no other structure of this formula, so none was compared.", "r²SCAN can give a metal moments that are too large, or that the real one lacks, and can choose the wrong order."], "structure": {"cell": {"a": 2.714, "c": 19.331}, "sites": [["V", "1a", 0, 0, 0], ["V", "2g", 0, 0, 0.1998], ["V", "2g", 0, 0, 0.4001], ["Pd", "2h", 0.5, 0.5, 0.1], ["Pd", "2h", 0.5, 0.5, 0.3], ["Pt", "1d", 0.5, 0.5, 0.5]], "relaxed_in": "r²SCAN", "before_relaxation": {"source": "a calculated one from the Alexandria database", "space_group": "P4/mmm", "cell": {"a": 2.696, "c": 19.603}, "sites": [["V", "1a", 0, 0, 0], ["V", "2g", 0, 0, 0.2], ["V", "2g", 0, 0, 0.4002], ["Pd", "2h", 0.5, 0.5, 0.0999], ["Pd", "2h", 0.5, 0.5, 0.3001], ["Pt", "1d", 0.5, 0.5, 0.5]]}}, "values": {"formation_energy_eV_per_atom": -0.303, "energy_above_hull_meV_per_atom": 81, "cohesive_energy_eV_per_atom": 4.85, "band_gap_eV": 0.0, "states_at_fermi_level_per_eV_per_atom": 1.0, "unenhanced_sommerfeld_coefficient_mJ_per_K2_per_mol_of_atoms": 2.36, "density_g_per_cm3": 10.21, "volume_Å3_per_atom": 14.24, "magnetic_order": "antiferromagnetic", "kind_of_order_is_decided_in_this_method": true, "net_moment_μB_per_formula_unit": 0.0, "formation_energy_with_spin_orbit_eV_per_atom": -0.302, "band_gap_with_spin_orbit_eV": 0.0, "states_at_fermi_level_with_spin_orbit_per_eV_per_atom": 1.0, "dimensions_of_bonding": 3, "is_polar": false, "nearest_neighbours_Å": {"Pd–Pd": 2.71, "Pt–Pt": 2.71, "V–V": 2.71}, "neighbours": {"V1": "4 V at 2.71 Å and 8 Pd at 2.72 Å [cuboctahedron]", "V2": "4 V at 2.71 Å and 8 Pd (4 at 2.72 and 4 at 2.73 Å) [cuboctahedron]", "V3": "4 V at 2.71 Å, 4 Pt at 2.72 Å and 4 Pd at 2.73 Å [cuboctahedron]", "Pd1": "4 Pd at 2.71 Å and 8 V at 2.72 Å [cuboctahedron]", "Pd2": "4 Pd at 2.71 Å and 8 V at 2.73 Å [cuboctahedron]", "Pt": "4 Pt at 2.71 Å and 8 V at 2.72 Å [cuboctahedron]"}, "shortest_distances_of_other_pairs_Å": {"Pd–Pt": 3.87}, "lowest_mixture_of_other_formulas": [{"formula": "VPd2", "space_group": "Immm", "share_of_atoms": 0.6, "formation_energy_eV_per_atom": -0.314, "structure_is_from": "the Materials Project"}, {"formula": "V3Pt", "space_group": "Pm-3n", "share_of_atoms": 0.4, "formation_energy_eV_per_atom": -0.492, "structure_is_from": "the Materials Project"}], "energy_above_that_mixture_meV_per_atom": 81}, "run_times": {"relaxation_and_ground_state": ["The learned potential PET-OMat, first guess at the structure, which DFT may not use (10 atoms): 9 s on 4 vCPUs (AMD EPYC).", "r²SCAN single point, 22 runs (10 atoms): from 8 s (392 k-points, light settings) to 45 s (324 k-points, spin-polarised, light settings) on 4 vCPUs, summing to 8.3 min.", "r²SCAN single point, 32 runs (spin-polarised): from 12 s (20 atoms, 162 k-points, light settings) to 62 s (20 atoms, 392 k-points) on 16 vCPUs, summing to 12 min.", "r²SCAN relaxation (10 atoms, 256 k-points, 5 steps): 19 s on 4 vCPUs (AMD EPYC).", "r²SCAN relaxation, 10 runs: from 10 s (10 atoms, 256 k-points, spin-polarised, 6 steps) to 61 s (20 atoms, 392 k-points, spin-polarised, 4 steps) on 16 vCPUs (AMD EPYC), summing to 6.0 min.", "r²SCAN single point with band energies (20 atoms, 392 k-points, bands at 111 k-points, spin-polarised): 73 s on 16 vCPUs (AMD EPYC).", "r²SCAN single point with density of states (20 atoms, 98 k-points, 784-point k-mesh for the density of states, spin-polarised): 34 s on 16 vCPUs (AMD EPYC).", "r²SCAN+SOC single point with density of states (20 atoms, 98 k-points, 784-point k-mesh for the density of states): 1.8 min on 16 vCPUs (AMD EPYC).", "Together these used 6.2 vCPU-hours."]}}